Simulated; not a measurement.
{"formula": "Cr2Se3", "space_group": "P-31c", "property": "relaxed structure and formation energy", "method": {"name": "r²SCAN", "program": "dft", "known_error": "On magnetic metals in our tests, it missed measured formation enthalpies by 0.08 eV per atom and volumes by 2% on average. Its competing phases and elements may have used one too. Put on one zero, their energies agreed within 0.13 meV per atom in nine of ten, but about one magnetic run in fifty ended in another state."}, "notes": ["A learned potential took the relaxation's first steps, and DFT finished it. No distortion of lower symmetry was looked for, except any that an order of spins or orbitals brings, so the crystal may be unstable against one.", "The hull is built from a list of measured and predicted phases of these elements, in the same method. Most of those were relaxed by a learned potential and then loosely by DFT, which in a few left the potential's cell as it was.", "In our tests the cohesive energies of 22 transition metals missed by 0.4 eV per atom on average, and a compound carries its elements' errors in proportion.", "A label such as Cr1 counts that element's sites, in the structure's order.", "The formation energy is relative to antiferromagnetic bcc Cr and trigonal Se.", "r²SCAN can give a metal moments that are too large, or that the real one lacks, and can choose the wrong order.", "r²SCAN's large moments on Cr made several metals' volumes over 5% too large in our tests."], "caution": "Some of these results are doubtful; see the notes after them.", "values": {"formation_energy_eV_per_atom": -0.833, "energy_above_hull_meV_per_atom": 0, "cohesive_energy_eV_per_atom": 3.74, "band_gap_eV": 0.0, "states_at_fermi_level_per_eV_per_atom": 0.04, "unenhanced_sommerfeld_coefficient_mJ_per_K2_per_mol_of_atoms": 0.09, "density_g_per_cm3": 5.53, "volume_Å3_per_atom": 20.47, "magnetic_order": "ferromagnetic", "kind_of_order_is_decided_in_this_method": true, "net_moment_μB_per_formula_unit": 6.0, "dimensions_of_bonding": 3, "is_polar": false, "nearest_neighbours_Å": {"Cr–Se": 2.52}, "neighbours": {"Cr1": "6 Se at 2.54 Å [CrSe₆ octahedron]", "Cr2": "6 Se at 2.55 Å [CrSe₆ octahedron, angles 87 to 94°]", "Cr3": "6 Se (3 at 2.52 and 3 at 2.56 Å) [CrSe₆ octahedron, angles 87 to 97°]", "Se": "4 Cr at 2.52 to 2.56 Å"}, "shortest_distances_of_other_pairs_Å": {"Cr–Cr": 3.1}, "lowest_mixture_of_other_formulas": [{"formula": "Cr5Se8", "space_group": "C2/m", "share_of_atoms": 0.65, "formation_energy_eV_per_atom": -0.798, "structure_is_from": "the Materials Project"}, {"formula": "Cr3Se4", "space_group": "C2/m", "share_of_atoms": 0.35, "formation_energy_eV_per_atom": -0.826, "structure_is_from": "the Materials Project"}], "energy_above_that_mixture_meV_per_atom": -25}, "measured": ["Measured on Cr2Se3 (phase not stated): cohesive energy 3.47 eV per atom (heats of formation).", "Measured on Cr2Se3 (M (monoclinic, I2/m), C2/m): density 5.84 g/cm³ (X-ray density).", "Measured on Cr2Se3 (M (monoclinic, I2/m), C2/m): density 5.8 g/cm³.", "Measured on Cr2Se3 (γ): formation enthalpy -246.7 kJ/mol (298 K).", "Measured on Cr2Se3 (γ): formation enthalpy -246.7 kJ/mol (298.15 K, from Gibbs energy at 453 K and calorimetric entropies, electrochemical cell).", "Measured on Cr2Se3 (R-3): volume 19.49 Å³/atom (diffraction)."], "structure": {"cell": {"a": 6.333, "c": 11.788}, "sites": [["Cr", "2b", 0, 0, 0], ["Cr", "2c", "1/3", "2/3", 0.25], ["Cr", "4f", "1/3", "2/3", 0.5131], ["Se", "12i", 0.0155, 0.3415, 0.1191]], "relaxed_in": "r²SCAN", "before_relaxation": {"source": "a calculated one from the Materials Project", "space_group": "P-31c", "cell": {"a": 6.336, "c": 11.773}, "sites": [["Cr", "2b", 0, 0, 0], ["Cr", "2c", "1/3", "2/3", 0.25], ["Cr", "4f", "1/3", "2/3", 0.5134], ["Se", "12i", 0.0158, 0.3415, 0.1192]]}}, "notes_on_the_results": {"notes": ["The states at the Fermi level are averaged over about 0.1 eV. Its bands overlap so little that this average may be what gives it most of them, so they and the Sommerfeld coefficient are only rough.", "Through its 6 Se, Cr1 shares edges with 6 Cr, and corners with 6 Cr (Cr–Se–Cr 134°). Through its 6 Se, Cr2 shares faces with 2 Cr, and corners with 12 Cr (Cr–Se–Cr 130 to 134°). Through its 6 Se, Cr3 shares a face with 1 Cr, edges with 6 Cr, and corners with 3 Cr (Cr–Se–Cr 130°).", "Another structure of this formula, a measured one (COD 1527062) in space group R-3, lies 1 meV per atom below the crystal, which counts as a tie, and has nearly the same volume.", "The relaxed crystal is itself among the listed phases, one from the Materials Project, and the Materials Project or the COD lists a sample in its space group.", "The gap depends on the magnetic order: on the k-points of the final runs in r²SCAN, an order with opposed spins at +14.6 meV per Cr has a gap of about 0.3 eV, where the given order has none.", "It has no gap, as the valence and conduction bands overlap, by at least 0.12 eV.", "Its bands, in r²SCAN, touch or overlap only slightly, and that functional can close a real gap."]}, "run_times": {"relaxation_and_ground_state": ["r²SCAN single point (20 atoms, 32 k-points, spin-polarised): 25 s on 4 vCPUs (AMD EPYC).", "r²SCAN single point, 17 runs (spin-polarised): from 12 s (20 atoms, 150 k-points, light settings) to 61 s (40 atoms, 96 k-points, light settings) on 16 vCPUs (AMD EPYC), summing to 8.7 min.", "r²SCAN relaxation, 3 runs (20 atoms, spin-polarised): from 17 s (75 k-points, 5 steps) to 32 s (144 k-points, 5 steps) on 16 vCPUs (AMD EPYC), summing to 80 s.", "r²SCAN single point with band energies, 5 runs (20 atoms, 320 k-points, spin-polarised): from 36 s (bands at 19 k-points) to 52 s (bands at 72 k-points) on 16 vCPUs (AMD EPYC), summing to 3.6 min.", "Together these used 3.7 vCPU-hours."]}}